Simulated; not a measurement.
{"formula": "SrPt2ZnAl", "space_group": "I-4m2", "property": "plasma frequency and Fermi velocity", "method": {"name": "r²SCAN", "program": "The DFT code and BoltzTraP2 26.3.1", "known_error": "In our tests on 28 metals, its plasma frequencies missed the measured ones by 13% in the median and were mostly too high, most of all in the magnets Fe and FeSn, at 1.7 and 2.6 times the measured."}, "notes": ["BoltzTraP2 interpolated the bands from 187 irreducible k-points. The sums over the Fermi surface are at 300 K, without spin–orbit coupling. The plasma frequency is Drude's, unscreened. All electrons are taken to have one mean free path λ, which isn't calculated. Correlations that make electrons heavier are left out."], "values": {"plasma_frequency_eV": 5.56, "rms_fermi_velocity_1e5_m_per_s": 7.79, "resistivity_times_mean_free_path_1e-16_ohm_m2": 13.4, "lowest_plasma_frequency_eV": 5.38, "highest_plasma_frequency_eV": 5.64, "resistivity_times_mean_free_path_along_best_axis_1e-16_ohm_m2": 12.5, "resistivity_times_mean_free_path_along_worst_axis_1e-16_ohm_m2": 15.6}, "structure": {"cell": {"a": 4.193, "c": 11.228}, "sites": [["Sr", "2a", 0, 0, 0], ["Pt", "4e", 0, 0, 0.3781], ["Zn", "2c", 0, 0.5, 0.25], ["Al", "2d", 0, 0.5, 0.75]], "relaxed_in": "r²SCAN", "starting_structure": "a calculated one from the Alexandria database"}, "ground_state": {"method": "r²SCAN", "program": "dft", "energy_above_hull_meV_per_atom": 22, "magnetic_order": "none"}, "notes_on_the_results": {"notes": ["The plasma frequency is 5.64 eV in the ab plane and 5.38 along c, with a root mean square of 5.56. On their own k-mesh, these sums have 0.38 states per eV and atom at the Fermi level.", "The resistivity times λ is 12.5 × 10⁻¹⁶ Ω m² in the ab plane and 15.6 along c, with a harmonic mean of 13.4."]}, "run_times": {"this_property": ["r²SCAN single point with band energies, 3 runs (5 atoms, 512 k-points): from 17 s (bands at 89 k-points) to 31 s (bands at 320 k-points) on 4 vCPUs (AMD EPYC), summing to 71 s.", "BoltzTraP2, band interpolation and Boltzmann transport, 2 runs (5 atoms, 5 bands): 12 s (89 irreducible k-points) and 12 s (187 irreducible k-points) on 4 vCPUs (AMD EPYC).", "Together these used 6.3 vCPU-minutes."]}}